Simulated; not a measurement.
{"formula": "GdSCl", "space_group": "P2_1/c", "property": "magnetic ground state among collinear orders", "method": {"name": "r²SCAN+rVV10", "program": "dft", "known_error": "On compounds whose moments are Gd's in our tests, it told rightly whether a magnet has a net moment or is an antiferromagnet in 74 of 88, and gave a net moment to 14 of the 68 antiferromagnets. Its competing phases and elements may have used any of our builds. Put on one zero, their energies agreed within 0.13 meV per atom in nine of ten, but about one magnetic run in fifty ended in another state."}, "notes": ["The moments are spins alone, and a site's is that within a sphere whose radius is about 0.4 of its atom's shortest bond.", "The gap in r²SCAN+rVV10 is typically 20 to 30% too narrow, by our tests."], "caution": "Some of these results are doubtful; see the notes after them.", "values": {"magnetic_order": "antiferromagnetic", "kind_of_order_is_decided_in_this_method": false, "net_moment_μB_per_formula_unit": 0.0, "site_moments_μB": {"Gd": [6.96, -6.96]}, "list_of_orders": [{"order": "spins opposed in all of the Gd–Gd pairs at 4.15 Å, none at 4.18 Å, none at 4.60 Å, all at 5.23 Å and all at 5.45 Å", "energy_meV_per_magnetic_atom": -1.3}, {"order": "spins opposed in all of the Gd–Gd pairs at 4.15 Å, half at 4.18 Å, none at 4.60 Å, half at 5.23 Å and half at 5.45 Å", "energy_meV_per_magnetic_atom": -1.2}, {"order": "spins opposed in all of the Gd–Gd pairs at 4.15 Å, half at 4.18 Å, all at 4.60 Å, half at 5.23 Å and half at 5.45 Å", "energy_meV_per_magnetic_atom": -1.2}, {"order": "the ground state's order (spins opposed in all of the Gd–Gd pairs at 4.15 Å, all at 4.18 Å, all at 4.60 Å, none at 5.23 Å and all at 5.45 Å)", "energy_meV_per_magnetic_atom": -1.1}, {"order": "parallel spins", "energy_meV_per_magnetic_atom": 0}]}, "structure": {"cell": {"a": 6.649, "b": 6.739, "c": 6.817, "beta": 100.59}, "sites": [["Gd", "4e", 0.1891, 0.0442, 0.2929], ["S", "4e", 0.0647, 0.7419, 0.5115], ["Cl", "4e", 0.4334, 0.1562, 0.6709]], "relaxed_in": "r²SCAN+rVV10", "starting_structure": "a calculated one from the Open Quantum Materials Database"}, "ground_state": {"method": "r²SCAN+rVV10", "program": "dft", "energy_above_hull_meV_per_atom": 1}, "notes_on_the_results": {"notes": ["By their coarse meshes of k-points, the list's energies can be several meV off.", "The magnetic order is undecided, since the lowest states are too close to rank with confidence. One of them has a net moment of 3.5 μB per formula unit, and the values are for another. Spins are opposed in all of the Gd–Gd pairs at 4.15 Å and in all at 4.18 Å. The spins form alternating (100) layers, 2.5 to 4.1 Å apart. The pairs that S or Cl bridges at over 140° are Gd–S–Gd at 5.23 Å (145°), all parallel; and Gd–Cl–Gd at 5.45 Å (151°), all opposed.", "This is the lowest state found from 13 collinear starts. The list's distances and energies, per Gd, are from rougher runs with fewer k-points, on the structure relaxed from parallel spins. With the full k-points, and relaxed only where that promised a gain, this state lies 1.1 meV per Gd below parallel spins. Relaxing this order promised next to no gain, so its structure is the one to which the parallel start relaxed. The order that is lowest in the list has no final run to set against this one, so the pattern of the opposed spins is in doubt. The gap depends on the order: in r²SCAN+rVV10 and on the same k-points, another state, with a net moment of 3.5 μB per formula unit, has a gap that is 0.06 eV narrower. The list leaves out further states, from −1.1 up."]}}